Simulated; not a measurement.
{"formula": "TlAl2Br8", "space_group": "C2/m", "property": "band gap", "method": {"name": "HSE06, without phonons or spin–orbit coupling", "program": "dft", "known_error": "We have no test on such magnets, and in our tests on 44 magnetic insulators of 3d metals HSE06 missed the measured gap by 0.7 eV on average."}, "notes": ["The least direct gap is taken within one spin.", "Spin–orbit coupling, which is left out, may narrow or close this gap.", "In our tests on 202 insulators with thallium, it took 0.15 eV off the gap in the median, and up to 1.0.", "HSE06 with spin–orbit coupling isn't set up here for magnets.", "Coordinates of k are in the reciprocal axes of the conventional cell.", "The remaining notes are on the crystal's structure and ground state.", "Without a U, r²SCAN+rVV10 can turn an insulating oxide or halide with moments into a metal.", "r²SCAN+rVV10 can give a metal moments that are too large, or that the real one lacks, and can choose the wrong order."], "caution": "Some of these results are doubtful; see the notes after them.", "values": {"band_gap_eV": 0.26, "gap_type": "between opposite spins", "valence_top_at": "zone-boundary point k = (1, 0, −0.5)", "conduction_bottom_at": "Γ", "least_direct_gap_eV": 1.32, "least_direct_gap_at": "Γ", "band_gap_with_spin_orbit_eV": null, "sizes_of_the_largest_moments_within_atomic_spheres_μB": {"Tl": 0.28}}, "structure": {"cell": {"a": 13.838, "b": 8.031, "c": 6.592, "beta": 97.23}, "sites": [["Tl", "2a", 0, 0, 0], ["Al", "4i", 0.1878, 0, 0.6385], ["Br", "4i", 0.1854, 0, 0.2834], ["Br", "4i", 0.347, 0, 0.7717], ["Br", "8j", 0.1019, 0.2308, 0.7365]], "relaxed_in": "r²SCAN+rVV10", "starting_structure": "a calculated one from the Alexandria database"}, "ground_state": {"method": "r²SCAN+rVV10", "program": "dft", "energy_above_hull_meV_per_atom": 55, "band_gap_eV": 0.0, "band_gap_with_spin_orbit_eV": 0.0, "magnetic_order": "ferromagnetic"}, "notes_on_the_results": {"notes": ["The valence top is in the majority spin, and the conduction bottom in the other.", "HSE06's run for the gap ends with other moments than the ground state's: the net moment per formula unit goes from 0.64 to 1.00 μB.", "The remaining notes are on the crystal's structure and ground state.", "The crystal's relaxation moved far from the starting structure.", "The ground state's Fermi level lies about 0.4 eV above a gap of about 0.5 eV, with 1 electron between them for every 11 atoms, and about 0.3 eV below a gap of about 3.7 eV, with 1 hole between them for every 11 atoms.", "By the formula's charges, its Tl has a partly filled s shell, so in the real crystal those ions may split into two valences, and have no moments. In our tests the lowest forms of BaBiO₃, SrBiO₃ and BiO₂ had two Bi sites and no moments."]}, "run_times": {"this_property": ["HSE06 single point with band energies, 2 runs (11 atoms, 50 k-points, bands at 5 k-points, spin-polarised): 78 s to 2.0 min each on 16 vCPUs (Intel Xeon)."]}}